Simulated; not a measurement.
{"material": "amorphous SiO₂/largely crystalline HfO₂ with an oxide layer of 50% B and 50% Pa, at 3.6×10¹⁴ cations/cm²", "family": "thinner and thicker dipole layers between amorphous silica and largely crystalline hafnia", "design": {"dopant": "Pa", "codopant": "B", "share": 50, "cations": 4}, "added_cations_1e14_per_cm2": {"B": 1.81, "Pa": 1.81}, "method": "Learned potentials made this structure. NEP89 quenched the two films, and PET-MAD relaxed them, and then, with every mass set to 25 u, melted the middle of the stack at 5000 K, held it at 3200 K for 4.5 ps, cooled it to 1400 K in 9 ps and then to 100 K, and relaxed it. r²SCAN at 500 eV (PAW, Γ point, dipole correction) then relaxed it for up to 12 steps, towards 0.12 eV/Å. Atoms tagged 0 stayed where the potentials put them, and those tagged 2 moved as one body. The undoped stacks' and crystalline oxides' values were calculated beforehand in the DFT code, with the same PAW files. A threshold shift is the vacuum step of a blank, which is the same stack with a layer of HfO₂, less this stack's. The blank's layer has as many cations as this one. What HSE06 adds to the blank is taken from a blank with eight. No cell was tested for whether bonds still join the silica to the hafnia.", "check_against_measurements": "At this dose the method failed its check. With La, Al and Y, mean shifts from the blank were 0.165 V off, where predicting no shift gives 0.166, though the three came out in the measured order. From the stack with no layer, which wasn't the check's zero, they were 0.05 V off. The measured values were interpolated or scaled from other doses, and the other elements and quantities are unchecked at this one. No measured shift was compared for B. No measured shift was compared for Pa.", "limits": "There is no silicon channel, gate metal or fixed charge, and the layer was put at the interface by hand. The potentials have no explicit long-range electrostatics. PET-MAD's energies favour large dipoles more than r²SCAN's do, so it probably exaggerates differences between layers. The slab's free faces can set its gap. The melt's height is fixed by an assumed volume for each oxide, which the added thickness mostly repeats.", "note": "This is one small glass. Its step scatters from glass to glass by 0.6 to 1.2 V, depending on the layer, so only the mean of many is a prediction. A state's shares are as the DFT code divides it among the atoms, and another division would give other shares.", "zero_of_the_shifts": "The blank only adds HfO₂ to HfO₂, which should shift nothing, yet its vacuum step lies 0.21 ± 0.05 V from that of the stack with no layer, for an unknown cause. So the zero of these shifts is unsure by about that much, and those from the blank were mostly more negative than the measured ones.", "threshold_shift_of_all_cells_V": {"mean": -0.231, "standard_error": 0.065, "cells": 126, "mean_from_the_stack_with_no_layer": -0.014}, "r2SCAN": {"vacuum_step_hafnia_less_silica_eV": -1.042, "slab_gap_eV": 2.927, "highest_filled_state_shares": {"O": 0.95, "Si": 0.0, "Hf": 0.05, "B": 0.0, "Pa": 0.0}, "lowest_empty_state_shares": {"O": 0.09, "Si": 0.0, "Hf": 0.01, "B": 0.0, "Pa": 0.9}, "threshold_shift_V": -0.625, "largest_force_left_eV_per_angstrom": 0.098, "dopants": {"B": {"effective_coordination_number": 2.97, "oxygen_bond_angstrom": 1.373, "share_of_its_oxygens_on_Si": 0.33, "share_of_its_oxygens_on_Hf": 0.5}, "Pa": {"effective_coordination_number": 4.62, "oxygen_bond_angstrom": 2.131, "share_of_its_oxygens_on_Si": 0.0, "share_of_its_oxygens_on_Hf": 0.78}}, "Si_O_Si_bridges": 42, "oxygens_on_one_Si": 12, "O_O_bonds": 0}, "structure_from_the_learned_potentials": {"cell_angstrom": [10.5, 10.5, 28.0], "elements": "O O O Si O O Si O O Si Si Si O O Si Si O Si O Si O Si Si Si O O Si O Si O O O Si Si O O Si O O Si O O Si O O O O O O O O O O Si O Si Si O O Si O O O O O O O O Si O O O O O O O Hf Hf Hf Hf Hf Hf O Hf O Hf O O O O Hf O Hf O O O Hf O O Hf O O O O O O Hf Hf O O O O Hf Hf O O O O O O O O O O Hf O O O O O Hf Hf Hf Hf O Hf O Hf O O O O O Hf O B O Pa O O O Pa O O O B", "tags": "100100001000001110111101111100100010100001000010111100110001100001110101211222212111111212221122221122111111212121212111212221212211222212121221111111111111", "positions_angstrom": [[1.273, 10.398, 13.046], [1.394, 6.51, 7.519], [8.62, 4.161, 5.262], [8.789, 4.395, 15.741], [8.257, 10.079, 8.801], [5.277, 7.773, 5.733], [3.845, 8.242, 6.301], [9.301, 0.424, 6.7], [5.032, 8.213, 10.387], [4.896, 7.31, 9.012], [1.675, 0.043, 8.887], [8.517, 4.153, 8.39], [9.757, 8.275, 7.433], [2.667, 0.768, 7.85], [8.307, 10.051, 10.462], [7.22, 2.313, 11.086], [7.691, 8.404, 13.601], [6.628, 7.547, 6.587], [4.444, 5.852, 9.611], [2.423, 0.118, 11.957], [4.091, 2.003, 9.986], [9.965, 7.45, 11.089], [4.367, 3.67, 6.304], [4.379, 8.155, 11.918], [9.527, 9.024, 10.876], [10.061, 1.075, 15.237], [7.832, 5.179, 11.176], [3.207, 9.223, 11.881], [2.022, 5.938, 6.136], [6.277, 7.185, 8.154], [8.812, 6.384, 11.678], [3.202, 4.806, 6.17], [3.911, 0.792, 6.84], [8.727, 9.536, 7.351], [6.544, 2.646, 9.615], [3.847, 7.892, 7.905], [6.561, 0.85, 17.999], [3.892, 2.138, 5.882], [4.679, 3.568, 7.894], [0.535, 7.675, 8.24], [0.061, 2.708, 6.43], [7.979, 3.63, 11.694], [7.195, 4.681, 5.932], [7.486, 8.92, 6.519], [1.434, 8.998, 8.483], [0.747, 5.16, 5.42], [0.584, 7.278, 12.231], [3.81, 9.864, 6.059], [0.04, 7.017, 9.642], [7.181, 9.517, 11.54], [8.65, 3.185, 14.682], [5.873, 2.027, 11.995], [7.202, 4.192, 7.47], [10.064, 4.243, 6.081], [7.635, 4.48, 16.873], [4.696, 5.447, 11.176], [5.148, 2.332, 8.822], [7.341, 6.294, 5.871], [0.371, 0.977, 8.686], [4.339, 2.392, 11.533], [1.946, 0.286, 10.438], [2.702, 7.331, 5.547], [9.688, 4.899, 7.533], [8.979, 2.593, 8.506], [5.714, 4.137, 5.454], [3.273, 1.494, 12.361], [7.961, 1.53, 17.352], [8.236, 5.079, 9.635], [9.943, 1.676, 7.555], [0.69, 4.419, 13.882], [5.21, 1.019, 7.835], [3.957, 6.574, 12.093], [9.955, 0.907, 22.738], [9.122, 5.834, 15.042], [0.908, 1.804, 18.134], [1.206, 3.301, 20.722], [2.958, 4.718, 21.204], [1.206, 2.055, 22.31], [8.211, 7.3, 22.313], [0.696, 10.01, 14.882], [6.458, 4.719, 21.203], [8.193, 8.74, 18.444], [6.147, 8.012, 18.307], [8.083, 3.372, 18.554], [2.88, 4.437, 19.078], [4.428, 8.855, 17.666], [6.889, 10.208, 19.079], [8.217, 8.549, 20.731], [2.118, 1.556, 15.078], [1.207, 5.828, 20.923], [9.958, 9.964, 21.216], [1.209, 8.55, 20.73], [1.121, 3.709, 18.342], [4.471, 0.065, 14.348], [9.962, 8.596, 22.693], [2.957, 8.598, 22.686], [8.207, 2.053, 22.308], [2.955, 3.35, 22.679], [6.372, 6.662, 15.621], [8.133, 7.738, 15.386], [9.956, 3.349, 22.684], [4.706, 0.58, 20.92], [9.941, 9.709, 18.986], [8.102, 9.446, 16.501], [2.13, 6.77, 14.84], [6.199, 2.189, 15.363], [6.337, 6.15, 17.522], [0.741, 2.997, 15.197], [4.709, 5.832, 20.915], [1.949, 4.116, 16.473], [6.455, 3.349, 22.674], [5.01, 4.507, 16.939], [2.955, 9.966, 21.213], [8.005, 1.304, 15.192], [2.962, 6.155, 22.732], [4.096, 6.821, 17.443], [8.209, 0.576, 20.924], [3.708, 2.129, 17.524], [4.3, 8.615, 15.644], [5.424, 0.163, 17.082], [2.957, 0.91, 22.735], [9.835, 4.332, 19.094], [1.205, 0.578, 20.925], [4.704, 3.306, 20.72], [6.456, 9.967, 21.212], [6.528, 4.677, 19.082], [6.459, 6.156, 22.731], [8.31, 6.988, 17.513], [8.213, 3.3, 20.722], [8.21, 5.829, 20.92], [0.426, 6.413, 13.978], [4.59, 3.457, 18.597], [4.705, 2.056, 22.304], [4.71, 7.302, 22.31], [9.958, 6.154, 22.736], [9.958, 4.716, 21.208], [6.236, 2.201, 18.837], [1.209, 7.301, 22.315], [4.127, 4.003, 11.598], [6.46, 8.598, 22.684], [3.062, 9.778, 18.944], [4.708, 8.554, 20.728], [6.454, 0.909, 22.733], [1.232, 10.398, 18.39], [5.052, 8.466, 13.373], [4.606, 9.229, 14.462], [7.651, 0.238, 13.596], [4.191, 1.93, 15.394], [6.295, 5.58, 11.454], [10.179, 8.247, 14.838], [1.566, 9.702, 16.621], [3.763, 5.707, 15.585], [8.319, 1.135, 10.896], [9.989, 3.739, 16.689], [3.936, 4.03, 14.486], [7.48, 9.548, 12.912]]}, "structure_after_r2SCAN": {"cell_angstrom": [10.5, 10.5, 28.0], "elements": "O O O Si O O Si O O Si Si Si O O Si Si O Si O Si O Si Si Si O O Si O Si O O O Si Si O O Si O O Si O O Si O O O O O O O O O O Si O Si Si O O Si O O O O O O O O Si O O O O O O O Hf Hf Hf Hf Hf Hf O Hf O Hf O O O O Hf O Hf O O O Hf O O Hf O O O O O O Hf Hf O O O O Hf Hf O O O O O O O O O O Hf O O O O O Hf Hf Hf Hf O Hf O Hf O O O O O Hf O B O Pa O O O Pa O O O B", "tags": "100100001000001110111101111100100010100001000010111100110001100001110101211222212111111212221122221122111111212121212111212221212211222212121221111111111111", "positions_angstrom": [[1.308, 10.448, 13.017], [1.394, 6.51, 7.519], [8.62, 4.161, 5.262], [8.941, 4.417, 15.657], [8.257, 10.079, 8.801], [5.277, 7.773, 5.733], [3.845, 8.242, 6.301], [9.301, 0.424, 6.7], [5.04, 8.232, 10.367], [4.896, 7.31, 9.012], [1.675, 0.043, 8.887], [8.517, 4.153, 8.39], [9.757, 8.275, 7.433], [2.667, 0.768, 7.85], [8.339, 10.066, 10.449], [7.248, 2.318, 11.069], [7.836, 8.414, 13.528], [6.628, 7.547, 6.587], [4.461, 5.854, 9.614], [2.476, 0.132, 11.946], [4.093, 2.01, 9.982], [9.982, 7.46, 11.073], [4.367, 3.67, 6.304], [4.437, 8.167, 11.908], [9.557, 9.038, 10.865], [10.229, 1.126, 15.227], [7.856, 5.188, 11.174], [3.269, 9.242, 11.95], [2.022, 5.938, 6.136], [6.277, 7.185, 8.154], [8.856, 6.378, 11.672], [3.202, 4.806, 6.17], [3.911, 0.792, 6.84], [8.727, 9.536, 7.351], [6.548, 2.649, 9.608], [3.847, 7.892, 7.905], [6.674, 0.963, 17.927], [3.892, 2.138, 5.882], [4.679, 3.568, 7.894], [0.535, 7.675, 8.24], [0.061, 2.708, 6.43], [7.998, 3.637, 11.681], [7.195, 4.681, 5.932], [7.486, 8.92, 6.519], [1.434, 8.998, 8.483], [0.747, 5.16, 5.42], [0.652, 7.308, 12.167], [3.81, 9.864, 6.059], [0.025, 7.007, 9.623], [7.205, 9.539, 11.512], [8.796, 3.189, 14.63], [5.901, 2.024, 11.977], [7.202, 4.192, 7.47], [10.064, 4.243, 6.081], [7.801, 4.564, 16.796], [4.726, 5.46, 11.178], [5.148, 2.332, 8.822], [7.341, 6.294, 5.871], [0.371, 0.977, 8.686], [4.374, 2.404, 11.517], [1.996, 0.262, 10.429], [2.702, 7.331, 5.547], [9.688, 4.899, 7.533], [8.979, 2.593, 8.506], [5.714, 4.137, 5.454], [3.32, 1.506, 12.351], [8.1, 1.61, 17.31], [8.228, 5.083, 9.627], [9.943, 1.676, 7.555], [0.847, 4.45, 13.805], [5.21, 1.019, 7.835], [3.987, 6.593, 12.086], [10.094, 1.053, 22.638], [9.277, 5.866, 14.974], [1.114, 1.925, 18.049], [1.345, 3.446, 20.622], [3.097, 4.864, 21.104], [1.344, 2.201, 22.21], [8.35, 7.446, 22.213], [0.83, 10.048, 14.867], [6.596, 4.865, 21.103], [8.34, 8.88, 18.352], [6.307, 8.14, 18.196], [8.227, 3.472, 18.478], [3.022, 4.556, 18.986], [4.556, 8.922, 17.616], [7.013, 10.323, 19.0], [8.356, 8.695, 20.631], [2.307, 1.599, 15.046], [1.346, 5.974, 20.823], [10.097, 10.11, 21.116], [1.348, 8.695, 20.63], [1.26, 3.838, 18.265], [4.652, 0.07, 14.297], [10.1, 8.742, 22.593], [3.096, 8.744, 22.586], [8.346, 2.199, 22.208], [3.094, 3.496, 22.579], [6.546, 6.742, 15.548], [8.307, 7.792, 15.322], [10.095, 3.495, 22.584], [4.845, 0.725, 20.82], [10.069, 9.863, 18.89], [8.257, 9.577, 16.37], [2.265, 6.824, 14.745], [6.376, 2.193, 15.297], [6.503, 6.259, 17.441], [0.933, 3.058, 15.137], [4.848, 5.978, 20.815], [2.098, 4.278, 16.391], [6.593, 3.495, 22.574], [5.175, 4.643, 16.854], [3.094, 10.112, 21.112], [8.172, 1.273, 15.167], [3.101, 6.301, 22.632], [4.247, 6.899, 17.405], [8.348, 0.722, 20.824], [3.9, 2.251, 17.409], [4.441, 8.617, 15.585], [5.545, 0.248, 17.012], [3.095, 1.055, 22.635], [9.967, 4.462, 18.996], [1.344, 0.723, 20.825], [4.843, 3.452, 20.62], [6.595, 10.113, 21.112], [6.68, 4.792, 18.991], [6.597, 6.302, 22.631], [8.475, 7.123, 17.44], [8.352, 3.446, 20.622], [8.348, 5.975, 20.82], [0.557, 6.437, 13.906], [4.728, 3.587, 18.501], [4.844, 2.201, 22.204], [4.849, 7.448, 22.21], [10.096, 6.3, 22.636], [10.097, 4.861, 21.108], [6.359, 2.318, 18.752], [1.348, 7.447, 22.214], [4.166, 4.011, 11.59], [6.598, 8.744, 22.584], [3.219, 9.907, 18.876], [4.847, 8.7, 20.628], [6.593, 1.055, 22.632], [1.387, 10.512, 18.341], [5.192, 8.461, 13.318], [4.761, 9.229, 14.406], [7.8, 0.247, 13.543], [4.381, 1.949, 15.301], [6.322, 5.603, 11.46], [10.333, 8.281, 14.794], [1.715, 9.746, 16.6], [3.863, 5.771, 15.55], [8.355, 1.153, 10.871], [10.159, 3.795, 16.605], [4.068, 4.055, 14.475], [7.581, 9.563, 12.868]]}, "run_times": ["melt and quench of 2 cells with the learned potential PET-MAD, 64 runs (156 atoms): 2,902 to 4,770 s each on 4 vCPUs (AMD EPYC).", "r²SCAN relaxation, 127 runs (156 atoms): 248 to 3,036 s each on 16 vCPUs (AMD EPYC, Intel Xeon).", "HSE06 single point, 4 runs (156 atoms): 382 to 562 s each on 16 vCPUs (AMD EPYC)."]}